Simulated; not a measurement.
{"formula": "WB2", "space_group": "P6_3/mmc", "property": "relaxed structure and ground state", "method": {"name": "rev-vdW-DF2", "program": "VASP 6.6.1", "in_general": "The crystal is relaxed with density functional theory in VASP, a plane-wave PAW code, using rev-vdW-DF2, a nonlocal van der Waals functional, with spin. DFT starts from a learned potential's guess (PET-MAD or PET-OMat) where that lies near the starting structure, and from the starting structure too where the guess goes far. A few collinear magnetic orders are tried wherever a moment survives, and the relaxation keeps the starting symmetry unless such an order lowers it. All this is at 0 K, for perfectly ordered crystals, without zero-point energy, spin–orbit coupling or a Hubbard U. VASP gives the energies, forces and stresses, and our own optimiser moves the atoms and the cell, with the stress corrected for the finite cutoff.", "caveats": ["This compound was long called W₂B₅, but is now known to be W₂B₄."]}, "values": {"volume_Å3_per_atom": 9.18, "density_g_per_cm3": 12.38, "formation_energy_eV_per_atom": -0.332, "band_gap_eV": 0.0, "magnetic_order": "none"}, "structure": {"cell": {"a": 3.01, "c": 14.046}, "sites": [["W", "4f", "1/3", "2/3", 0.6349], ["B", "2b", 0, 0, 0.25], ["B", "2c", "1/3", "2/3", 0.25], ["B", "4f", "1/3", "2/3", 0.0231]], "relaxed_in": "rev-vdW-DF2", "starting_structure": "a calculated one from the Materials Project", "before_relaxation": {"space_group": "P6_3/mmc", "cell": {"a": 3.015, "c": 13.957}, "sites": [["W", "4f", "1/3", "2/3", 0.6356], ["B", "2b", 0, 0, 0.25], ["B", "2c", "1/3", "2/3", 0.25], ["B", "4f", "1/3", "2/3", 0.0233]]}}, "measured": ["Measured at an unlisted temperature: a = 2.983 Å and c = 13.879 Å (Arkiv foer Kemi 30, 115, 1969; COD 1510852). The relaxed volume is 3.0% larger. In the measured cell, the relaxed fractional coordinates put every atom within 0.04 Å of its measured place."], "notes_on_the_results": {"notes": ["Relaxed WB₂: space group P6_3/mmc, 12 atoms in the primitive cell, 9.18 Å³ per atom, 12.38 g/cm³", "Neighbours: W has 10 B (1 at 2.22, 3 at 2.34 and 6 at 2.37 Å) and 7 W (6 at 3.01 and 1 at 3.23 Å). B1 has 3 B at 1.74 Å and 6 W at 2.37 Å. B2 has 3 B at 1.74 Å and 6 W at 2.37 Å. B3 has 3 B at 1.86 Å and 4 W (1 at 2.22 and 3 at 2.34 Å).", "Formation energy: −0.332 eV per atom, from bcc W (space group Im-3m) and α-rhombohedral B (space group R-3m).", "Magnetism: no moments. No lower state came from starting with parallel spins.", "Band gap (rev-vdW-DF2): none, so it is a metal. The density of states at the Fermi level, averaged over about 0.1 eV, is 0.25 per eV per atom."]}, "run_times": {"this_calculation": ["The learned potential PET-MAD, first guess at the structure, which DFT may not use (12 atoms): 14 s on 4 vCPUs (Intel Xeon).", "VASP, rev-vdW-DF2 single point, 4 runs (12 atoms): from 61 s (72 k-points, spin-polarised, light settings) to 1.8 min (507 k-points) on 16 vCPUs, summing to 5.3 min.", "The learned potential PET-OMat, finite-difference Hessian to precondition DFT's relaxation (12 atoms): 11 s on 4 vCPUs (Intel Xeon).", "VASP, rev-vdW-DF2 relaxation (12 atoms, 300 k-points, 3 steps): 2.5 min on 16 vCPUs (AMD EPYC).", "VASP, rev-vdW-DF2 single point with band energies (12 atoms, 507 k-points, bands at 108 k-points): 2.4 min on 16 vCPUs (Intel Xeon).", "Together these used 2.7 vCPU-hours."]}}